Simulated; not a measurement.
{"material": "amorphous SiO₂/largely crystalline HfO₂ with an oxide layer of 50% La and 50% Ra", "family": "dipole layers between amorphous silica and largely crystalline hafnia", "design": {"dopant": "La", "codopant": "Ra", "share": 50}, "added_cations_1e14_per_cm2": {"La": 3.63, "Ra": 3.63}, "method": "Learned potentials made this structure. NEP89 quenched the two films, and PET-MAD relaxed them, and then, with every mass set to 25 u, melted the middle of the stack at 5000 K, held it at 3200 K for 4.5 ps, cooled it to 1400 K in 9 ps and then to 100 K, and relaxed it. r²SCAN at 500 eV (PAW, Γ point, dipole correction) then relaxed it for up to 12 steps, towards 0.12 eV/Å. Atoms tagged 0 stayed where the potentials put them, and those tagged 2 moved as one body. The undoped stacks' and crystalline oxides' values were calculated beforehand in the DFT code, with the same PAW files. A threshold shift is the vacuum step of a blank, which is the same stack with a layer of HfO₂, less this stack's.", "check_against_measurements": "This method missed its check: for six elements, differences between mean shifts were 0.32 V off, where 0.25 was allowed and predicting no change gives 0.44. That supports a large change's direction, and not its size. The other quantities are unchecked. No measured shift was compared for Ra.", "limits": "There is no silicon channel, gate metal or fixed charge, and the layer was put at the interface by hand. The potentials have no explicit long-range electrostatics. PET-MAD's energies favour large dipoles more than r²SCAN's do, so it probably exaggerates differences between layers. The slab's free faces can set its gap. The melt's height is fixed by an assumed volume for each oxide, which the added thickness mostly repeats.", "note": "This is one small glass. Its step scatters from glass to glass by 0.6 to 1.2 V, depending on the layer, so only the mean of many is a prediction. A state's shares are as the DFT code divides it among the atoms, and another division would give other shares.", "zero_of_the_shifts": "The blank only adds HfO₂ to HfO₂, which should shift nothing, yet its vacuum step lies 0.26 ± 0.05 V from that of the stack with no layer, for an unknown cause. So the zero of these shifts is unsure by about that much, and those from the blank were mostly more negative than the measured ones.", "threshold_shift_of_all_cells_V": {"mean": -1.103, "standard_error": 0.084, "cells": 127, "mean_from_the_stack_with_no_layer": -0.842}, "r2SCAN": {"vacuum_step_hafnia_less_silica_eV": 0.27, "slab_gap_eV": 3.634, "highest_filled_state_shares": {"O": 0.95, "Si": 0.0, "Hf": 0.05, "Ra": 0.0, "La": 0.0}, "lowest_empty_state_shares": {"O": 0.6, "Si": 0.07, "Hf": 0.06, "Ra": 0.2, "La": 0.07}, "threshold_shift_V": -1.915, "largest_force_left_eV_per_angstrom": 0.093, "dopants": {"La": {"effective_coordination_number": 4.37, "oxygen_bond_angstrom": 2.365, "share_of_its_oxygens_on_Si": 0.47, "share_of_its_oxygens_on_Hf": 0.47}, "Ra": {"effective_coordination_number": 5.03, "oxygen_bond_angstrom": 2.741, "share_of_its_oxygens_on_Si": 0.25, "share_of_its_oxygens_on_Hf": 0.75}}, "Si_O_Si_bridges": 43, "oxygens_on_one_Si": 10, "O_O_bonds": 0}, "structure_from_the_learned_potentials": {"cell_angstrom": [10.5, 10.5, 30.0], "elements": "O O O O O O Si Si Si O O O Si O Si Si Si Si O O O O O Si O O O Si O O Si O O O Si O O O Si O O Si O O O O O Si Si O Si O O O O O Si O O Si O Si O Si Si Si O O Si O O O O Hf Hf O Hf Hf O O Hf O O O Hf O O O O O O O Hf O Hf O O O O O Hf Hf O O O Hf Hf Hf O Hf O Hf O O O Hf O Hf O O O O O Hf O O O O O Hf O O Hf O Hf O O O Hf O O Hf Hf O O Ra La La Ra O Ra La O Ra O O O O O O O La", "tags": "110011000000110100011000011101011011011011000001000010111000010101010111122221121222212121222121212221222112111121121212212111122212111111112212111111111111111111", "positions_angstrom": [[0.63, 5.687, 12.123], [2.973, 5.535, 10.763], [2.245, 6.961, 6.055], [9.739, 0.756, 5.268], [0.137, 10.231, 12.593], [6.112, 10.342, 10.667], [4.377, 3.445, 6.836], [8.325, 4.834, 6.617], [2.793, 5.748, 6.983], [3.972, 4.904, 6.204], [1.731, 2.239, 8.907], [9.006, 8.667, 5.596], [3.361, 0.727, 11.326], [5.178, 8.158, 12.751], [6.05, 4.673, 8.845], [6.197, 0.899, 11.98], [5.438, 9.182, 6.673], [8.047, 7.608, 6.393], [8.058, 1.578, 7.039], [2.059, 1.708, 11.427], [4.01, 7.924, 10.497], [2.16, 9.079, 7.806], [0.265, 2.458, 6.845], [9.608, 6.411, 8.628], [4.755, 3.789, 8.397], [7.085, 4.023, 9.885], [2.604, 7.288, 12.673], [10.119, 10.151, 11.052], [3.973, 8.956, 5.997], [8.763, 4.244, 11.955], [6.451, 1.424, 6.917], [6.14, 4.62, 12.3], [2.801, 4.643, 13.298], [10.213, 9.863, 7.476], [10.046, 4.905, 11.231], [0.383, 3.715, 10.516], [1.187, 9.284, 5.398], [5.474, 6.024, 9.599], [7.928, 6.442, 14.442], [9.506, 5.06, 7.73], [9.404, 6.019, 10.179], [2.272, 5.717, 12.276], [5.422, 9.258, 8.316], [1.712, 4.614, 7.455], [3.032, 2.526, 6.723], [6.487, 8.022, 6.266], [5.645, 2.652, 6.205], [3.871, 6.459, 9.798], [9.346, 2.083, 6.179], [3.34, 6.514, 8.296], [2.411, 8.58, 6.27], [6.914, 4.845, 7.464], [7.122, 2.186, 11.706], [8.411, 7.38, 8.002], [0.598, 9.392, 9.973], [10.168, 1.203, 10.455], [0.923, 2.212, 10.307], [0.404, 7.352, 8.399], [8.251, 6.157, 5.68], [1.647, 2.975, 7.477], [6.047, 0.08, 6.113], [3.728, 8.309, 12.11], [5.942, 1.275, 8.45], [7.229, 3.808, 11.507], [10.173, 9.781, 5.855], [5.272, 0.073, 9.273], [8.738, 3.546, 5.695], [3.778, 0.438, 9.781], [0.667, 8.96, 8.42], [4.621, 1.46, 12.089], [8.679, 9.415, 11.185], [3.105, 9.836, 12.128], [7.403, 8.869, 18.632], [2.213, 4.51, 23.199], [9.21, 4.504, 23.205], [0.461, 0.368, 22.908], [0.466, 7.093, 24.3], [7.353, 8.589, 20.561], [5.694, 9.66, 21.125], [7.464, 5.619, 22.92], [10.262, 6.743, 16.131], [7.464, 0.37, 22.914], [5.716, 5.95, 24.732], [0.446, 3.09, 22.716], [3.962, 1.84, 24.3], [8.699, 7.054, 20.627], [2.211, 0.7, 24.717], [8.077, 7.778, 15.464], [5.71, 3.138, 24.685], [1.998, 9.571, 21.029], [2.221, 8.393, 24.664], [3.98, 8.342, 22.712], [0.457, 1.842, 24.299], [2.127, 4.549, 20.929], [3.971, 7.096, 24.3], [1.028, 3.724, 18.565], [9.217, 8.391, 24.677], [3.958, 5.306, 18.348], [2.217, 5.954, 24.723], [2.205, 3.14, 24.666], [5.716, 9.755, 23.196], [0.227, 7.752, 20.645], [9.213, 0.695, 24.725], [3.966, 0.37, 22.906], [5.721, 8.392, 24.675], [7.7, 2.694, 20.603], [5.394, 0.726, 18.322], [5.716, 4.504, 23.208], [1.059, 2.873, 15.963], [5.253, 5.441, 19.829], [0.201, 6.033, 19.639], [8.713, 5.449, 19.343], [5.708, 0.695, 24.723], [9.542, 1.712, 20.611], [2.508, 7.28, 19.891], [7.46, 1.842, 24.307], [6.53, 1.4, 19.748], [9.212, 9.754, 23.198], [6.69, 0.51, 16.893], [9.219, 5.948, 24.729], [3.97, 3.091, 22.719], [0.263, 0.799, 18.128], [3.968, 5.617, 22.915], [1.873, 2.004, 17.561], [6.777, 5.818, 18.714], [0.192, 8.915, 19.063], [6.073, 4.113, 20.979], [9.204, 3.138, 24.683], [7.458, 3.088, 22.722], [2.214, 9.759, 23.192], [9.262, 9.521, 21.066], [0.463, 5.616, 22.914], [3.901, 8.679, 20.591], [8.225, 3.527, 18.844], [0.358, 0.259, 20.137], [9.232, 4.283, 21.061], [3.892, 1.936, 17.857], [10.491, 8.672, 15.965], [0.619, 3.295, 20.574], [5.434, 7.271, 20.497], [0.46, 8.341, 22.715], [7.469, 7.095, 24.307], [2.028, 5.497, 18.856], [7.47, 8.34, 22.717], [9.476, 0.774, 15.17], [2.224, 8.876, 17.321], [8.892, 10.046, 17.241], [6.818, 7.796, 11.161], [4.86, 3.712, 14.312], [6.692, 0.131, 13.255], [5.899, 7.371, 16.861], [8.645, 9.574, 13.75], [7.924, 7.168, 12.99], [8.942, 3.339, 16.258], [4.349, 9.525, 18.78], [1.492, 6.306, 17.028], [9.383, 5.675, 14.665], [9.124, 5.939, 17.454], [2.273, 0.568, 16.096], [1.713, 1.698, 20.091], [6.715, 5.552, 15.026], [1.101, 1.188, 14.364]]}, "structure_after_r2SCAN": {"cell_angstrom": [10.5, 10.5, 30.0], "elements": "O O O O O O Si Si Si O O O Si O Si Si Si Si O O O O O Si O O O Si O O Si O O O Si O O O Si O O Si O O O O O Si Si O Si O O O O O Si O O Si O Si O Si Si Si O O Si O O O O Hf Hf O Hf Hf O O Hf O O O Hf O O O O O O O Hf O Hf O O O O O Hf Hf O O O Hf Hf Hf O Hf O Hf O O O Hf O Hf O O O O O Hf O O O O O Hf O O Hf O Hf O O O Hf O O Hf Hf O O Ra La La Ra O Ra La O Ra O O O O O O O La", "tags": "110011000000110100011000011101011011011011000001000010111000010101010111122221121222212121222121212221222112111121121212212111122212111111112212111111111111111111", "positions_angstrom": [[0.599, 5.735, 12.063], [2.986, 5.493, 10.747], [2.245, 6.961, 6.055], [9.739, 0.756, 5.268], [0.3, 10.461, 12.511], [6.155, 10.363, 10.643], [4.377, 3.445, 6.836], [8.325, 4.834, 6.617], [2.793, 5.748, 6.983], [3.972, 4.904, 6.204], [1.731, 2.239, 8.907], [9.006, 8.667, 5.596], [3.377, 0.675, 11.365], [5.131, 8.112, 12.784], [6.05, 4.673, 8.845], [6.221, 0.854, 12.018], [5.438, 9.182, 6.673], [8.047, 7.608, 6.393], [8.058, 1.578, 7.039], [2.117, 1.728, 11.398], [3.963, 7.896, 10.502], [2.16, 9.079, 7.806], [0.265, 2.458, 6.845], [9.608, 6.411, 8.628], [4.755, 3.789, 8.397], [7.04, 3.978, 9.904], [2.646, 7.166, 12.727], [10.2, 10.238, 11.028], [3.973, 8.956, 5.997], [8.766, 4.208, 11.936], [6.451, 1.424, 6.917], [6.165, 4.619, 12.359], [2.61, 4.452, 13.206], [10.213, 9.863, 7.476], [10.022, 4.908, 11.214], [0.428, 3.728, 10.557], [1.187, 9.284, 5.398], [5.483, 6.023, 9.585], [8.271, 6.793, 14.52], [9.506, 5.06, 7.73], [9.373, 5.999, 10.157], [2.229, 5.642, 12.232], [5.422, 9.258, 8.316], [1.712, 4.614, 7.455], [3.032, 2.526, 6.723], [6.487, 8.022, 6.266], [5.645, 2.652, 6.205], [3.889, 6.441, 9.8], [9.346, 2.083, 6.179], [3.34, 6.514, 8.296], [2.411, 8.58, 6.27], [6.914, 4.845, 7.464], [7.131, 2.163, 11.778], [8.411, 7.38, 8.002], [0.648, 9.419, 9.955], [10.188, 1.252, 10.351], [0.961, 2.229, 10.309], [0.404, 7.352, 8.399], [8.251, 6.157, 5.68], [1.647, 2.975, 7.477], [6.047, 0.08, 6.113], [3.702, 8.249, 12.112], [5.942, 1.275, 8.45], [7.204, 3.781, 11.537], [10.173, 9.781, 5.855], [5.28, 0.07, 9.282], [8.738, 3.546, 5.695], [3.793, 0.416, 9.804], [0.667, 8.96, 8.42], [4.645, 1.357, 12.143], [8.778, 9.518, 11.194], [3.073, 9.762, 12.102], [7.993, 9.63, 18.578], [2.792, 5.258, 23.14], [9.79, 5.252, 23.146], [1.041, 1.116, 22.848], [1.046, 7.841, 24.242], [7.902, 9.31, 20.507], [6.276, 10.437, 21.051], [8.044, 6.367, 22.861], [10.762, 7.242, 16.058], [8.044, 1.118, 22.855], [6.295, 6.698, 24.672], [1.025, 3.838, 22.657], [4.542, 2.588, 24.241], [9.29, 7.812, 20.559], [2.791, 1.448, 24.658], [8.393, 8.19, 15.404], [6.289, 3.886, 24.626], [2.564, 10.266, 20.981], [2.801, 9.141, 24.604], [4.56, 9.09, 22.653], [1.037, 2.59, 24.24], [2.72, 5.323, 20.903], [4.55, 7.843, 24.241], [1.724, 4.434, 18.525], [9.796, 9.138, 24.618], [4.56, 5.97, 18.289], [2.796, 6.701, 24.664], [2.784, 3.888, 24.607], [6.296, 10.503, 23.137], [0.792, 8.506, 20.571], [9.792, 1.443, 24.666], [4.545, 1.118, 22.846], [6.3, 9.14, 24.616], [8.216, 3.407, 20.566], [5.784, 1.609, 18.236], [6.295, 5.252, 23.149], [1.094, 3.718, 15.885], [5.771, 6.206, 19.837], [0.8, 6.761, 19.588], [9.265, 6.167, 19.324], [6.287, 1.443, 24.664], [10.042, 2.426, 20.46], [3.196, 8.017, 19.736], [8.04, 2.589, 24.248], [6.833, 2.323, 19.707], [9.791, 10.502, 23.139], [7.177, 1.413, 16.912], [9.799, 6.696, 24.67], [4.55, 3.839, 22.66], [0.951, 1.527, 18.074], [4.548, 6.365, 22.856], [2.211, 2.846, 17.243], [7.33, 6.577, 18.764], [0.787, 9.669, 18.998], [6.644, 4.92, 20.972], [9.783, 3.886, 24.624], [8.038, 3.836, 22.663], [2.794, 10.507, 23.133], [9.847, 10.263, 21.014], [1.042, 6.364, 22.855], [4.468, 9.475, 20.488], [8.703, 4.264, 18.843], [0.94, 1.015, 20.132], [9.803, 5.011, 21.012], [4.275, 2.706, 17.498], [10.768, 9.203, 15.966], [1.227, 4.072, 20.537], [6.015, 8.079, 20.392], [1.04, 9.089, 22.656], [8.048, 7.843, 24.248], [2.617, 6.278, 18.739], [8.05, 9.087, 22.658], [9.711, 1.331, 15.052], [2.676, 9.767, 17.035], [9.464, 10.797, 17.247], [6.926, 7.973, 11.342], [4.917, 4.35, 14.554], [6.788, -0.049, 13.175], [6.343, 8.154, 16.992], [8.981, 9.949, 13.834], [8.135, 7.341, 13.004], [8.843, 3.918, 16.271], [4.826, 10.354, 18.662], [2.077, 7.03, 16.905], [9.775, 6.123, 14.673], [9.707, 6.495, 17.428], [2.542, 1.54, 15.625], [2.262, 2.428, 20.342], [7.121, 5.86, 15.155], [1.169, 2.258, 14.104]]}, "run_times": ["melt and quench of 2 cells with the learned potential PET-MAD, 64 runs (162 atoms): 2,928 to 5,736 s each on 4 vCPUs (AMD EPYC, Intel Xeon).", "r²SCAN relaxation, 128 runs (162 atoms): 255 to 2,929 s each on 16 vCPUs (AMD EPYC, Intel Xeon).", "HSE06 single point, 4 runs (162 atoms): 498 to 577 s each on 16 vCPUs (AMD EPYC)."]}